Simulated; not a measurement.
{"formula": "NaSiBO4", "space_group": "P6_3", "property": "elastic stiffness", "method": {"name": "r²SCAN, from the stresses under strains of about 1% with the atoms relaxed, at 0 K", "program": "dft", "known_error": "In our tests of r²SCAN on semiconductors and insulators without moments, the bulk modulus was typically 6% from the measured one (167 crystals), and the shear modulus 4%, mostly too high (57)."}, "notes": ["The constants are the independent ones, in Voigt's notation, with x along a and y in the plane of a and b.", "The first three moduli are a polycrystal's, as Hill's means of Reuss's and Voigt's bounds, and they give the sound speeds and the Debye temperature. The hydrostatic bulk modulus is a single crystal's, in the limit of zero pressure. The minimum conductivity is Cahill's estimate of what vibrations alone would carry in the same solid fully disordered, at high temperature, and isn't the crystal's.", "An elastically stable crystal can still have unstable vibrations.", "The remaining notes are on the crystal's structure and ground state.", "A real form can lie above another if it is made at high pressure or temperature. DFT can also misrank two forms, as r²SCAN puts rutile above anatase, and hcp Co above bcc.", "The gap in r²SCAN is typically 20 to 30% too narrow, by our tests."], "caution": "The crystal's structure or ground state is in some doubt; see the notes after the results.", "values": {"bulk_modulus_GPa": 92.8, "shear_modulus_GPa": 74.6, "young_modulus_GPa": 176, "poisson_ratio": 0.18, "elastically_stable": true, "elastic_constants_GPa": {"C11": 207, "C12": 54.9, "C13": 33.6, "C33": 182, "C44": 70.2}, "density_g_per_cm3": 2.92, "hydrostatic_bulk_modulus_GPa": 92.3, "bulk_modulus_bounds_GPa": [92.3, 93.2], "shear_modulus_bounds_GPa": [74.4, 74.8], "universal_anisotropy_index": 0.04, "bulk_over_shear_modulus": 1.24, "young_moduli_along_x_y_z_GPa": [189, 189, 173], "linear_compressibilities_along_x_y_z_per_TPa": [3.27, 3.27, 4.29], "longitudinal_sound_speed_km_per_s": 8.12, "transverse_sound_speed_km_per_s": 5.06, "mean_sound_speed_km_per_s": 5.57, "debye_temperature_K": 764, "minimum_lattice_thermal_conductivity_W_per_m_K": 2.2}, "structure": {"cell": {"a": 8.031, "c": 7.693}, "sites": [["Na", "2a", 0, 0, 0], ["Na", "2b", "1/3", "2/3", 0.0326], ["Na", "2b", "1/3", "2/3", 0.464], ["Si", "6c", 0.0221, 0.339, 0.7187], ["B", "6c", 0.0184, 0.3383, 0.3387], ["O", "6c", 0.0731, 0.5295, 0.2642], ["O", "6c", 0.0933, 0.3677, 0.5184], ["O", "6c", 0.1127, 0.2521, 0.2401], ["O", "6c", 0.1903, 0.7902, 0.8401]], "relaxed_in": "r²SCAN", "starting_structure": "a calculated one from the Materials Project"}, "ground_state": {"method": "r²SCAN", "program": "dft", "energy_above_hull_meV_per_atom": 9, "magnetic_order": "none"}, "notes_on_the_results": {"notes": ["The remaining notes are on the crystal's structure and ground state.", "The crystal lies 9 meV per atom above another structure of this formula, in space group P2_1/c."]}, "run_times": {"this_property": ["r²SCAN relaxation in a fixed cell for the elastic constants, 5 runs (42 atoms, 4×4×4 k-mesh): from 24 s (3 steps) to 2.0 min (5 steps) on 16 vCPUs (Intel Xeon), summing to 5.3 min."]}}